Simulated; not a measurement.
{"formula": "WB2", "space_group": "P6_3/mmc", "property": "relaxed structure and ground state", "method": {"name": "PBE+D3", "program": "dft", "in_general": "The crystal is relaxed with density functional theory in a plane-wave PAW code, using PBE+D3, with spin. That is PBE, a GGA functional, with the D3(BJ) correction for dispersion forces. DFT starts from a learned potential's guess (PET-MAD or PET-OMat) where that lies near the starting structure, and from the starting structure too where the guess goes far. A few collinear magnetic orders are tried wherever a moment survives, and the relaxation keeps the starting symmetry unless such an order lowers it. All this is at 0 K, for perfectly ordered crystals, without zero-point energy, spin–orbit coupling or a Hubbard U.", "caveats": ["This compound was long called W₂B₅, but is now known to be W₂B₄."]}, "values": {"volume_Å3_per_atom": 9.03, "density_g_per_cm3": 12.59, "formation_energy_eV_per_atom": -0.38, "band_gap_eV": 0.0, "magnetic_order": "none"}, "structure": {"cell": {"a": 2.993, "c": 13.97}, "sites": [["W", "4f", "1/3", "2/3", 0.6352], ["B", "2b", 0, 0, 0.25], ["B", "2c", "1/3", "2/3", 0.25], ["B", "4f", "1/3", "2/3", 0.023]], "relaxed_in": "PBE+D3", "starting_structure": "a calculated one from the Materials Project", "before_relaxation": {"space_group": "P6_3/mmc", "cell": {"a": 3.015, "c": 13.957}, "sites": [["W", "4f", "1/3", "2/3", 0.6356], ["B", "2b", 0, 0, 0.25], ["B", "2c", "1/3", "2/3", 0.25], ["B", "4f", "1/3", "2/3", 0.0233]]}}, "measured": ["Measured at an unlisted temperature: a = 2.983 Å and c = 13.879 Å (Arkiv foer Kemi 30, 115, 1969; COD 1510852). The relaxed volume is 1.3% larger. In the measured cell, the relaxed fractional coordinates put every atom within 0.04 Å of its measured place."], "notes_on_the_results": {"notes": ["Relaxed WB₂: space group P6_3/mmc, 12 atoms in the primitive cell, 9.03 Å³ per atom, 12.59 g/cm³", "Neighbours: W has 10 B (1 at 2.21, 3 at 2.33 and 6 at 2.36 Å) and 7 W (6 at 2.99 and 1 at 3.21 Å). B1 has 3 B at 1.73 Å and 6 W at 2.36 Å. B2 has 3 B at 1.73 Å and 6 W at 2.36 Å. B3 has 3 B at 1.84 Å and 4 W (1 at 2.21 and 3 at 2.33 Å).", "Formation energy: −0.380 eV per atom, from bcc W (space group Im-3m) and α-rhombohedral B (space group R-3m).", "Magnetism: no moments. No lower state came from starting with parallel spins.", "Band gap (PBE+D3): none, so it is a metal. The density of states at the Fermi level, averaged over about 0.1 eV, is 0.26 per eV per atom."]}, "run_times": {"this_calculation": ["The learned potential PET-MAD, first guess at the structure, which DFT may not use (12 atoms): 14 s on 4 vCPUs (Intel Xeon).", "PBE+D3 single point, 5 runs (12 atoms): from 3 s (432 k-points, light settings) to 6 s (1,156 k-points) on 4 vCPUs (AMD EPYC), summing to 21 s.", "PBE+D3 relaxation (12 atoms, 432 k-points, 7 steps): 6 s on 4 vCPUs (AMD EPYC).", "PBE+D3 relaxation (12 atoms, 1,156 k-points, 4 steps): 12 s on 16 vCPUs (Intel Xeon).", "PBE+D3 single point with band energies (12 atoms, 507 k-points, bands at 174 k-points): 7 s on 4 vCPUs (AMD EPYC).", "s-dftd3, D3 dispersion energies at several volumes (12 atoms): 1 s on 4 vCPUs (Intel Xeon).", "Together these used 6.5 vCPU-minutes."]}}